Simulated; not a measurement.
{"formula": "Ta6MnRu5", "space_group": "Immm", "property": "Mössbauer parameters", "of": {"nucleus": "99Ru"}, "method": {"name": "r²SCAN", "program": "dft", "known_error": "In our tests its isomer shifts missed 11 measured ones by 0.06 mm/s on average, of a range of 1.9."}, "notes": ["The parameters are for atoms at rest. Velocities are for the γ ray of 89.4 keV. The coupling is eQVzz, for the excited level's tabulated quadrupole moment Q of +231 mb (Stone, IAEA, INDC(NDS)-0833, 2021). A site's number counts its element's sites in the structure's order.", "The hyperfine field rests on the calculated magnetic order, leaves out its orbital and dipolar parts, which can be as large, and isn't given as a value. In our tests on two oxides, with parallel spins, it was 0.9 and 2.9 times the measured one.", "The isomer shift is against Ru metal, from the density at the nucleus by a straight line that is fitted to the measured shifts of 11 sites. Four of those are complex ions, which we calculated in salts of our own choice. We haven't compared this nucleus's calculated couplings with measured ones.", "Spin–orbit coupling is left out, which can move the gradients at and beside Ta. In our tests it moved some heavy elements' by next to nothing, and Bi's in Bi₂Se₃ by over half.", "The gradients are those of the magnetic state, whose order, uneven filling of the orbitals or slight distortion can give a site a gradient or an asymmetry that the structure's symmetry forbids.", "The remaining notes are on the crystal's structure and ground state.", "r²SCAN can give a metal moments that are too large, or that the real one lacks, and can choose the wrong order."], "values": {"sites": {"Ru1": {"isomer_shift_mm_per_s": 0.03, "quadrupole_coupling_mm_per_s": -0.34, "Vzz_1e21_V_per_m2": -4.45, "asymmetry": 0.18, "Vzz_axis": "along b", "contact_hyperfine_field_T": null}, "Ru2": {"isomer_shift_mm_per_s": 0.04, "quadrupole_coupling_mm_per_s": 0.26, "Vzz_1e21_V_per_m2": 3.34, "asymmetry": 0.47, "Vzz_axis": "along b", "contact_hyperfine_field_T": null}, "Ru3": {"isomer_shift_mm_per_s": -0.05, "quadrupole_coupling_mm_per_s": 0.09, "Vzz_1e21_V_per_m2": 1.1, "asymmetry": 0.54, "Vzz_axis": "along b", "contact_hyperfine_field_T": null}}, "mean_isomer_shift_mm_per_s": 0.0}, "structure": {"cell": {"a": 4.44, "b": 6.252, "c": 13.436}, "sites": [["Ta", "4g", 0, 0.2385, 0], ["Ta", "8l", 0, 0.2564, 0.3383], ["Mn", "2b", 0, 0.5, 0.5], ["Ru", "2c", 0.5, 0.5, 0], ["Ru", "4i", 0, 0, 0.1763], ["Ru", "4j", 0.5, 0, 0.3348]], "relaxed_in": "r²SCAN", "starting_structure": "a calculated one from the Alexandria database"}, "ground_state": {"method": "r²SCAN", "program": "dft", "energy_above_hull_meV_per_atom": 74, "magnetic_order": "antiferromagnetic"}, "notes_on_the_results": {"notes": ["At Ru1 the calculation gives a contact hyperfine field of size 2.8 T.", "At Ru2 the calculation gives a contact hyperfine field of size 3.9 T.", "At Ru3 the calculation gives a contact hyperfine field of size 1.9 T.", "By Löwdin's projections, Ru1's d orbitals hold 7.33 electrons, and dxy + dx²−y² − (dxz + dyz)/2 − dz² is −0.03, with z along the axis of Vzz; Ru2's d orbitals hold 7.32 electrons, and dxy + dx²−y² − (dxz + dyz)/2 − dz² is +0.01, with z along the axis of Vzz; Ru3's d orbitals hold 7.34 electrons, and dxy + dx²−y² − (dxz + dyz)/2 − dz² is +0.01, with z along the axis of Vzz. These counts move charge from anions to cations, so they compare only between sites with like neighbours, and to about 0.03 electron. A positive imbalance makes Vzz more positive, but uneven p orbitals, which aren't counted, often outweigh it."]}, "run_times": {"this_property": ["r²SCAN single point with electric field gradients, 2 runs (24 atoms, spin-polarised): 43 s (252 k-points) and 85 s (504 k-points) on 16 vCPUs (AMD EPYC).", "r²SCAN single point (24 atoms, 240 k-points, spin-polarised): 68 s on 16 vCPUs (AMD EPYC).", "Together these used 52 vCPU-minutes."]}}